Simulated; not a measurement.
{"series": "on Si(100)-(2×1), with one H on each dimer atom: MI₄ binds at Si–H and loses I as HI", "what_changes": "the central atom M", "about": "These values are gathered from the members' own records, and the series may have further members that aren't given here. A pair of members is compared in the methods that have both. The methods disagree on it if two put it in opposite orders, each by more than any stated margin, and it's otherwise too close to tell if one is within that margin. Signs are counted likewise. A percentage is null where the mean size is within the margin. Agreement between methods doesn't show that they're right.", "quantities": [{"quantity": "the barrier from the lowest earlier minimum on the surface to the saddle, in eV", "methods_and_checks": ["Plane-wave PAW DFT on slabs in VASP 6.6.1, with no zero-point terms. A learned potential proposed the structures, r²SCAN+rVV10 converged them, and any other method is a single point on those. This sort of step hasn't been checked against measurements. Where 17 of our saddles' energies from the gas were set against experiments, mostly for small molecules on silicon and metals, r²SCAN+rVV10 was off by 0.38 eV on average (70% of their mean size), and too low in 16. On the same structures the error was 0.30 eV (55%) in rev-vdW-DF2, 0.28 eV (51%) in RPBE. These checks, and any counts of repeated searches, are from calculations in our DFT code, another code. On our DFT code's structures for 81 cases, VASP's barriers and energies differed from that code's by a mean 0.016 eV in r²SCAN+rVV10 (1.4% of their mean size), by 0.009 eV or less in HSE06-D3(BJ) and RPBE (under 1%), and by 0.031 eV in rev-vdW-DF2 (3%). In the 38 quickest of 64 cases that were repeated whole, r²SCAN+rVV10's values differed by a median 0.013 eV (1%). But three of those searches ended with another path or site, and had values up to fourfold, or 1.5 eV, apart. RPBE has no dispersion term, so can put a state that dispersion binds, as it does a large adsorbed molecule, far too high. The methods' agreement is therefore also counted without it. A value “on a cluster” is a hybrid's on the slab, corrected to the named method on a cluster that is cut from it, and so isn't independent of that hybrid's."], "members": [{"member": "Ge", "note": "Its value was withheld."}, {"member": "Si", "note": "Its own record lists a doubt.", "r²SCAN+rVV10": 1.91, "HSE06-D3(BJ)": 1.73, "rev-vdW-DF2": 1.68, "RPBE": 2.49, "ωB97M-V on a cluster": 2.0}, {"member": "Zr", "r²SCAN+rVV10": 1.68, "HSE06-D3(BJ)": 1.49, "rev-vdW-DF2": 1.52, "RPBE": 2.12, "ωB97M-V on a cluster": 1.91}], "agreement": {"margin": 0.03, "all methods but RPBE and ωB97M-V on a cluster": {"on_each_member's_sign": {"agree": 2, "disagree": 0}, "on_each_pair's_order": {"agree": 1, "disagree": 0}}, "all methods": {"on_each_member's_sign": {"agree": 2, "disagree": 0}, "on_each_pair's_order": {"agree": 1, "disagree": 0}}, "HSE06-D3(BJ) against r²SCAN+rVV10": {"on_each_member's_sign": {"agree": 2, "disagree": 0}, "on_each_pair's_order": {"agree": 1, "disagree": 0}, "mean_difference": -0.185, "mean_absolute_difference_as_percent_of_the_mean_size": 10.3, "mean_absolute_difference_in_changes_between_members_as_percent_of_their_mean_size": 4.3}, "rev-vdW-DF2 against r²SCAN+rVV10": {"on_each_member's_sign": {"agree": 2, "disagree": 0}, "on_each_pair's_order": {"agree": 1, "disagree": 0}, "mean_difference": -0.195, "mean_absolute_difference_as_percent_of_the_mean_size": 10.9, "mean_absolute_difference_in_changes_between_members_as_percent_of_their_mean_size": 30.4}, "RPBE against r²SCAN+rVV10": {"on_each_member's_sign": {"agree": 2, "disagree": 0}, "on_each_pair's_order": {"agree": 1, "disagree": 0}, "mean_difference": 0.51, "mean_absolute_difference_as_percent_of_the_mean_size": 28.4, "mean_absolute_difference_in_changes_between_members_as_percent_of_their_mean_size": 60.9}, "ωB97M-V on a cluster against r²SCAN+rVV10": {"on_each_member's_sign": {"agree": 2, "disagree": 0}, "on_each_pair's_order": {"agree": 1, "disagree": 0}, "mean_difference": 0.16, "mean_absolute_difference_as_percent_of_the_mean_size": 8.9, "mean_absolute_difference_in_changes_between_members_as_percent_of_their_mean_size": 60.9}}}, {"quantity": "the largest rise on the whole way from the reactants to the products, any desorption included, in eV", "methods_and_checks": ["Plane-wave PAW DFT on slabs in VASP 6.6.1, with no zero-point terms. A learned potential proposed the structures, r²SCAN+rVV10 converged them, and any other method is a single point on those. This sort of step hasn't been checked against measurements. Where 17 of our saddles' energies from the gas were set against experiments, mostly for small molecules on silicon and metals, r²SCAN+rVV10 was off by 0.38 eV on average (70% of their mean size), and too low in 16. On the same structures the error was 0.30 eV (55%) in rev-vdW-DF2, 0.28 eV (51%) in RPBE. These checks, and any counts of repeated searches, are from calculations in our DFT code, another code. On our DFT code's structures for 81 cases, VASP's barriers and energies differed from that code's by a mean 0.016 eV in r²SCAN+rVV10 (1.4% of their mean size), by 0.009 eV or less in HSE06-D3(BJ) and RPBE (under 1%), and by 0.031 eV in rev-vdW-DF2 (3%). In the 38 quickest of 64 cases that were repeated whole, r²SCAN+rVV10's values differed by a median 0.013 eV (1%). But three of those searches ended with another path or site, and had values up to fourfold, or 1.5 eV, apart. RPBE has no dispersion term, so can put a state that dispersion binds, as it does a large adsorbed molecule, far too high. The methods' agreement is therefore also counted without it. A value “on a cluster” is a hybrid's on the slab, corrected to the named method on a cluster that is cut from it, and so isn't independent of that hybrid's."], "members": [{"member": "Ge", "note": "Its value was withheld."}, {"member": "Si", "note": "Its own record lists a doubt.", "r²SCAN+rVV10": 1.91, "HSE06-D3(BJ)": 1.73, "rev-vdW-DF2": 1.68, "RPBE": 2.79, "ωB97M-V on a cluster": 2.0}, {"member": "Zr", "r²SCAN+rVV10": 1.71, "HSE06-D3(BJ)": 1.66, "rev-vdW-DF2": 1.65, "RPBE": 2.47, "ωB97M-V on a cluster": 1.91}], "agreement": {"margin": 0.03, "all methods but RPBE and ωB97M-V on a cluster": {"on_each_member's_sign": {"agree": 2, "disagree": 0}, "on_each_pair's_order": {"agree": 0, "disagree": 0, "too_close_to_tell": 1}}, "all methods": {"on_each_member's_sign": {"agree": 2, "disagree": 0}, "on_each_pair's_order": {"agree": 0, "disagree": 0, "too_close_to_tell": 1}}, "HSE06-D3(BJ) against r²SCAN+rVV10": {"on_each_member's_sign": {"agree": 2, "disagree": 0}, "on_each_pair's_order": {"agree": 1, "disagree": 0}, "mean_difference": -0.115, "mean_absolute_difference_as_percent_of_the_mean_size": 6.4, "mean_absolute_difference_in_changes_between_members_as_percent_of_their_mean_size": 65.0}, "rev-vdW-DF2 against r²SCAN+rVV10": {"on_each_member's_sign": {"agree": 2, "disagree": 0}, "on_each_pair's_order": {"agree": 0, "disagree": 0, "too_close_to_tell": 1}, "mean_difference": -0.145, "mean_absolute_difference_as_percent_of_the_mean_size": 8.0, "mean_absolute_difference_in_changes_between_members_as_percent_of_their_mean_size": 85.0}, "RPBE against r²SCAN+rVV10": {"on_each_member's_sign": {"agree": 2, "disagree": 0}, "on_each_pair's_order": {"agree": 1, "disagree": 0}, "mean_difference": 0.82, "mean_absolute_difference_as_percent_of_the_mean_size": 45.3, "mean_absolute_difference_in_changes_between_members_as_percent_of_their_mean_size": 60.0}, "ωB97M-V on a cluster against r²SCAN+rVV10": {"on_each_member's_sign": {"agree": 2, "disagree": 0}, "on_each_pair's_order": {"agree": 1, "disagree": 0}, "mean_difference": 0.145, "mean_absolute_difference_as_percent_of_the_mean_size": 8.0, "mean_absolute_difference_in_changes_between_members_as_percent_of_their_mean_size": 55.0}}}, {"quantity": "the saddle's energy from the gas, in eV", "methods_and_checks": ["Plane-wave PAW DFT on slabs in VASP 6.6.1, with no zero-point terms. A learned potential proposed the structures, r²SCAN+rVV10 converged them, and any other method is a single point on those. This sort of step hasn't been checked against measurements. Where 17 of our saddles' energies from the gas were set against experiments, mostly for small molecules on silicon and metals, r²SCAN+rVV10 was off by 0.38 eV on average (70% of their mean size), and too low in 16. On the same structures the error was 0.30 eV (55%) in rev-vdW-DF2, 0.28 eV (51%) in RPBE. These checks, and any counts of repeated searches, are from calculations in our DFT code, another code. On our DFT code's structures for 81 cases, VASP's barriers and energies differed from that code's by a mean 0.016 eV in r²SCAN+rVV10 (1.4% of their mean size), by 0.009 eV or less in HSE06-D3(BJ) and RPBE (under 1%), and by 0.031 eV in rev-vdW-DF2 (3%). In the 38 quickest of 64 cases that were repeated whole, r²SCAN+rVV10's values differed by a median 0.013 eV (1%). But three of those searches ended with another path or site, and had values up to fourfold, or 1.5 eV, apart. RPBE has no dispersion term, so can put a state that dispersion binds, as it does a large adsorbed molecule, far too high. The methods' agreement is therefore also counted without it. A value “on a cluster” is a hybrid's on the slab, corrected to the named method on a cluster that is cut from it, and so isn't independent of that hybrid's."], "members": [{"member": "Ge", "note": "Its value was withheld."}, {"member": "Si", "note": "Its own record lists a doubt.", "r²SCAN+rVV10": 1.46, "HSE06-D3(BJ)": 0.97, "rev-vdW-DF2": 1.16, "RPBE": 2.79, "ωB97M-V on a cluster": 1.3}, {"member": "Zr", "r²SCAN+rVV10": 1.21, "HSE06-D3(BJ)": 0.66, "rev-vdW-DF2": 1.0, "RPBE": 2.47, "ωB97M-V on a cluster": 1.19}], "agreement": {"margin": 0.03, "all methods but RPBE and ωB97M-V on a cluster": {"on_each_member's_sign": {"agree": 2, "disagree": 0}, "on_each_pair's_order": {"agree": 1, "disagree": 0}}, "all methods": {"on_each_member's_sign": {"agree": 2, "disagree": 0}, "on_each_pair's_order": {"agree": 1, "disagree": 0}}, "HSE06-D3(BJ) against r²SCAN+rVV10": {"on_each_member's_sign": {"agree": 2, "disagree": 0}, "on_each_pair's_order": {"agree": 1, "disagree": 0}, "mean_difference": -0.52, "mean_absolute_difference_as_percent_of_the_mean_size": 39.0, "mean_absolute_difference_in_changes_between_members_as_percent_of_their_mean_size": 24.0}, "rev-vdW-DF2 against r²SCAN+rVV10": {"on_each_member's_sign": {"agree": 2, "disagree": 0}, "on_each_pair's_order": {"agree": 1, "disagree": 0}, "mean_difference": -0.255, "mean_absolute_difference_as_percent_of_the_mean_size": 19.1, "mean_absolute_difference_in_changes_between_members_as_percent_of_their_mean_size": 36.0}, "RPBE against r²SCAN+rVV10": {"on_each_member's_sign": {"agree": 2, "disagree": 0}, "on_each_pair's_order": {"agree": 1, "disagree": 0}, "mean_difference": 1.3, "mean_absolute_difference_as_percent_of_the_mean_size": 97.0, "mean_absolute_difference_in_changes_between_members_as_percent_of_their_mean_size": 28.0}, "ωB97M-V on a cluster against r²SCAN+rVV10": {"on_each_member's_sign": {"agree": 2, "disagree": 0}, "on_each_pair's_order": {"agree": 1, "disagree": 0}, "mean_difference": -0.09, "mean_absolute_difference_as_percent_of_the_mean_size": 6.7, "mean_absolute_difference_in_changes_between_members_as_percent_of_their_mean_size": 56.0}}}, {"quantity": "the adsorption energy, in eV", "methods_and_checks": ["Plane-wave PAW DFT on slabs in VASP 6.6.1, with no zero-point terms. A learned potential proposed the structures, r²SCAN+rVV10 converged them, and any other method is a single point on those. This sort of step hasn't been checked against measurements. Where 17 of our saddles' energies from the gas were set against experiments, mostly for small molecules on silicon and metals, r²SCAN+rVV10 was off by 0.38 eV on average (70% of their mean size), and too low in 16. On the same structures the error was 0.30 eV (55%) in rev-vdW-DF2, 0.28 eV (51%) in RPBE. These checks, and any counts of repeated searches, are from calculations in our DFT code, another code. On our DFT code's structures for 81 cases, VASP's barriers and energies differed from that code's by a mean 0.016 eV in r²SCAN+rVV10 (1.4% of their mean size), by 0.009 eV or less in HSE06-D3(BJ) and RPBE (under 1%), and by 0.031 eV in rev-vdW-DF2 (3%). In the 38 quickest of 64 cases that were repeated whole, r²SCAN+rVV10's values differed by a median 0.013 eV (1%). But three of those searches ended with another path or site, and had values up to fourfold, or 1.5 eV, apart. RPBE has no dispersion term, so can put a state that dispersion binds, as it does a large adsorbed molecule, far too high. The methods' agreement is therefore also counted without it. A value “on a cluster” is a hybrid's on the slab, corrected to the named method on a cluster that is cut from it, and so isn't independent of that hybrid's."], "members": [{"member": "Ge", "note": "Its own record lists a doubt.", "r²SCAN+rVV10": -0.48, "HSE06-D3(BJ)": -0.81, "rev-vdW-DF2": -0.54, "RPBE": 0.35, "ωB97M-V on a cluster": -0.74}, {"member": "Si", "note": "Its own record lists a doubt.", "r²SCAN+rVV10": -0.45, "HSE06-D3(BJ)": -0.76, "rev-vdW-DF2": -0.52, "RPBE": 0.31, "ωB97M-V on a cluster": -0.7}, {"member": "Zr", "r²SCAN+rVV10": -0.47, "HSE06-D3(BJ)": -0.83, "rev-vdW-DF2": -0.52, "RPBE": 0.36, "ωB97M-V on a cluster": -0.72}], "agreement": {"margin": 0.03, "all methods but RPBE and ωB97M-V on a cluster": {"on_each_member's_sign": {"agree": 3, "disagree": 0}, "on_each_pair's_order": {"agree": 0, "disagree": 0, "too_close_to_tell": 3}}, "all methods": {"on_each_member's_sign": {"agree": 0, "disagree": 3}, "on_each_pair's_order": {"agree": 0, "disagree": 2, "too_close_to_tell": 1}}, "HSE06-D3(BJ) against r²SCAN+rVV10": {"on_each_member's_sign": {"agree": 3, "disagree": 0}, "on_each_pair's_order": {"agree": 0, "disagree": 0, "too_close_to_tell": 3}, "mean_difference": -0.333, "mean_absolute_difference_as_percent_of_the_mean_size": 71.4, "mean_absolute_difference_in_changes_between_members_as_percent_of_their_mean_size": null}, "rev-vdW-DF2 against r²SCAN+rVV10": {"on_each_member's_sign": {"agree": 3, "disagree": 0}, "on_each_pair's_order": {"agree": 0, "disagree": 0, "too_close_to_tell": 3}, "mean_difference": -0.06, "mean_absolute_difference_as_percent_of_the_mean_size": 12.9, "mean_absolute_difference_in_changes_between_members_as_percent_of_their_mean_size": null}, "RPBE against r²SCAN+rVV10": {"on_each_member's_sign": {"agree": 0, "disagree": 3}, "on_each_pair's_order": {"agree": 0, "disagree": 0, "too_close_to_tell": 3}, "mean_difference": 0.807, "mean_absolute_difference_as_percent_of_the_mean_size": 172.9, "mean_absolute_difference_in_changes_between_members_as_percent_of_their_mean_size": null}, "ωB97M-V on a cluster against r²SCAN+rVV10": {"on_each_member's_sign": {"agree": 3, "disagree": 0}, "on_each_pair's_order": {"agree": 0, "disagree": 0, "too_close_to_tell": 3}, "mean_difference": -0.253, "mean_absolute_difference_as_percent_of_the_mean_size": 54.3, "mean_absolute_difference_in_changes_between_members_as_percent_of_their_mean_size": null}}}, {"quantity": "the reaction energy, in eV", "methods_and_checks": ["Plane-wave PAW DFT on slabs in VASP 6.6.1, with no zero-point terms. A learned potential proposed the structures, r²SCAN+rVV10 converged them, and any other method is a single point on those. This sort of step hasn't been checked against measurements. Where 17 of our saddles' energies from the gas were set against experiments, mostly for small molecules on silicon and metals, r²SCAN+rVV10 was off by 0.38 eV on average (70% of their mean size), and too low in 16. On the same structures the error was 0.30 eV (55%) in rev-vdW-DF2, 0.28 eV (51%) in RPBE. These checks, and any counts of repeated searches, are from calculations in our DFT code, another code. On our DFT code's structures for 81 cases, VASP's barriers and energies differed from that code's by a mean 0.016 eV in r²SCAN+rVV10 (1.4% of their mean size), by 0.009 eV or less in HSE06-D3(BJ) and RPBE (under 1%), and by 0.031 eV in rev-vdW-DF2 (3%). In the 38 quickest of 64 cases that were repeated whole, r²SCAN+rVV10's values differed by a median 0.013 eV (1%). But three of those searches ended with another path or site, and had values up to fourfold, or 1.5 eV, apart. RPBE has no dispersion term, so can put a state that dispersion binds, as it does a large adsorbed molecule, far too high. The methods' agreement is therefore also counted without it. A value “on a cluster” is a hybrid's on the slab, corrected to the named method on a cluster that is cut from it, and so isn't independent of that hybrid's."], "members": [{"member": "Ge", "note": "Its own record lists a doubt.", "r²SCAN+rVV10": -0.14, "HSE06-D3(BJ)": -0.52, "rev-vdW-DF2": -0.23, "RPBE": 0.64, "ωB97M-V on a cluster": -0.43}, {"member": "Si", "note": "Its own record lists a doubt.", "r²SCAN+rVV10": 0.12, "HSE06-D3(BJ)": -0.28, "rev-vdW-DF2": 0.0, "RPBE": 0.87, "ωB97M-V on a cluster": -0.14}, {"member": "Zr", "r²SCAN+rVV10": 1.24, "HSE06-D3(BJ)": 0.83, "rev-vdW-DF2": 1.12, "RPBE": 1.83, "ωB97M-V on a cluster": 1.01}], "agreement": {"margin": 0.03, "all methods but RPBE and ωB97M-V on a cluster": {"on_each_member's_sign": {"agree": 2, "disagree": 1}, "on_each_pair's_order": {"agree": 3, "disagree": 0}}, "all methods": {"on_each_member's_sign": {"agree": 1, "disagree": 2}, "on_each_pair's_order": {"agree": 3, "disagree": 0}}, "HSE06-D3(BJ) against r²SCAN+rVV10": {"on_each_member's_sign": {"agree": 2, "disagree": 1}, "on_each_pair's_order": {"agree": 3, "disagree": 0}, "mean_difference": -0.397, "mean_absolute_difference_as_percent_of_the_mean_size": 79.3, "mean_absolute_difference_in_changes_between_members_as_percent_of_their_mean_size": 2.2}, "rev-vdW-DF2 against r²SCAN+rVV10": {"on_each_member's_sign": {"agree": 2, "disagree": 0, "too_close_to_tell": 1}, "on_each_pair's_order": {"agree": 3, "disagree": 0}, "mean_difference": -0.11, "mean_absolute_difference_as_percent_of_the_mean_size": 22.0, "mean_absolute_difference_in_changes_between_members_as_percent_of_their_mean_size": 2.2}, "RPBE against r²SCAN+rVV10": {"on_each_member's_sign": {"agree": 2, "disagree": 1}, "on_each_pair's_order": {"agree": 3, "disagree": 0}, "mean_difference": 0.707, "mean_absolute_difference_as_percent_of_the_mean_size": 141.3, "mean_absolute_difference_in_changes_between_members_as_percent_of_their_mean_size": 13.8}, "ωB97M-V on a cluster against r²SCAN+rVV10": {"on_each_member's_sign": {"agree": 2, "disagree": 1}, "on_each_pair's_order": {"agree": 3, "disagree": 0}, "mean_difference": -0.26, "mean_absolute_difference_as_percent_of_the_mean_size": 52.0, "mean_absolute_difference_in_changes_between_members_as_percent_of_their_mean_size": 4.3}}}]}